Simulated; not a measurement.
{"formula": "Na3ScF6", "space_group": "P2_1/c", "property": "point defect", "of": {"defect": "Mg on Sc's site"}, "method": {"name": "r²SCAN supercell at one k-point, searched from several starting structures in PBEsol, corrected for its size, and set against HSE06's band edges", "program": "VASP 6.6.1, with our DFT code for the band edges and the permittivity, and pydefect 0.10.1 for the correction", "known_error": "Twenty-four acceptors' levels were 0.26 eV from measured ones on average, and mostly too deep; formation energies were 0.5 eV off for Schottky and Frenkel pairs, nearly all in halides, and a like calculation of neutral oxygen vacancies was 0.8 eV off."}, "notes": ["Charges from +1 to −1 were calculated, in a supercell of 80 atoms whose images lie 11.1 Å apart. There, at one mean-value k-point, away from Γ, VASP relaxed ten defect structures with PBEsol, and then, with r²SCAN, the best at each charge that the defect held. A relaxation stops, often at its first step in the second functional, once it is predicted to gain under 4 meV more in the first or 8 meV in the second, and that gain is counted. One that runs out of steps may have up to 50 meV left. The size correction (after Kumagai and Oba) uses a static permittivity of 7 to 67 by axis.", "Only the nearest neighbours are listed, so longer bonds may be left out.", "The remaining notes are on the crystal's structure and ground state.", "The gap of a halide in r²SCAN is typically 25 to 35% too narrow, by our tests."], "caution": "Some of these results are doubtful; see the notes after them.", "structure": {"cell": {"a": 5.536, "b": 5.792, "c": 9.666, "beta": 123.73}, "sites": [["Na", "2a", 0, 0, 0], ["Na", "4e", 0.221, 0.0596, 0.7399], ["Sc", "2d", 0.5, 0, 0.5], ["F", "4e", 0.1474, 0.1792, 0.4455], ["F", "4e", 0.2483, 0.7137, 0.4198], ["F", "4e", 0.3966, 0.0682, 0.2681]], "relaxed_in": "r²SCAN", "starting_structure": "a measured one from the Crystallography Open Database"}, "values": {"stable_charges": null, "transition_levels": null, "formation_energy_with_fermi_level_at_valence_band_top_eV": null, "formation_energy_with_fermi_level_in_mid_gap_eV": null}, "ground_state": {"method": "r²SCAN", "program": "our DFT code", "energy_above_hull_meV_per_atom": 0, "magnetic_order": "none"}, "notes_on_the_results": {"notes": ["The band edges are HSE06's, by our DFT code, 9.3 eV apart. Aligned by the mean electrostatic potential, HSE06's valence-band top lies 1.05 eV below r²SCAN's, and its conduction-band bottom 0.29 eV above r²SCAN's, whose gap is 7.99 eV with the supercell's settings. Unless it is said below, a deep level stays put while those edges move, so its depth changes by that edge's shift.", "The defect's levels aren't settled, since at a charge of +1 a run didn't finish or didn't settle.", "The study goes on without counting those runs of the defect, so none of the numbers below is settled. As the Fermi level rises through the gap, the defect's charge goes from 0 to −1. (0/−1) lies 3.47 eV above the valence-band top and 5.86 eV below the conduction-band bottom: its hole traps itself on a pair of F that were 2.80 Å apart. That comes from the closed shell's own orbital, counted from the band edge, which avoids the self-interaction that spreads such a carrier. This level moves with that edge, so HSE06's shift is no part of its depth. A missing state could only deepen the acceptor level.", "At a charge of −1, it has 6 F at 1.97 to 2.01 Å, where Sc had 6 F at 2.02 Å. At a charge of 0 the defect has the trapped hole. It is shared by two F, which close from 2.80 to 2.02 Å and hold 54% and 44% of its orbital.", "Formation energy, not settled: −1.12 eV with the Fermi level in mid-gap (0.08 eV at the valence-band top and −5.78 eV at the conduction-band bottom), under the conditions of growth that favour the defect most, with chemical potentials, counted from the elements at 0 K, of −9.48 eV for Mg and −14.21 eV for Sc, in equilibrium with F₂ gas at 1000 K and 1 bar, solid NaF from the Materials Project and solid NaMgF₃ from the Materials Project. Where the energy is below zero, the defect would form until it had moved the Fermi level.", "At a charge of 0 the defect can capture an electron from the conduction-band bottom, which frees 5.86 eV. Its luminescence isn't settled, since its levels aren't, so these numbers are only for information. The atoms then move, by 5.0 amu^½ Å in mass-weighted distance, and give 3.00 eV to phonons, so the emission peaks at 2.87 eV. Of that relaxation, 0.79 eV is the correction for the cell's size, mostly for the ions' polarisation beyond it. The motion and its forces are only those within the cell. By the forces that set off that motion, the phonons' mean energy is 50 meV, and so the Huang–Rhys factor is 60. That makes the band 0.91 eV wide at half its height in the cold, and 1.05 eV at 300 K. The two states' parabolas cross 0.69 eV up, which is the classical barrier to capture without light. Any error in HSE06's gap passes into these energies.", "At a charge of +1 at least one starting structure didn't settle, or rearranged the whole cell, and is left out.", "These further numbers aren't settled. A state at a charge of +1 isn't counted, since this method can't put a further, loosely held hole on the same footing as the trapped first one. If it is counted, then by r²SCAN's own states, at +1, 0 and −1, without the trapped one, (+1/0) lies 1.00 eV above the valence-band top."]}, "run_times": {"this_property": ["Our DFT code, r²SCAN single point (20 atoms, 36 k-points): 8 s on 4 vCPUs (AMD EPYC).", "Our DFT code, HSE06 single point with band energies (20 atoms, 24 k-points, bands at 8 k-points): 95 s on 16 vCPUs (AMD EPYC).", "Our DFT code, r²SCAN single point with band energies (20 atoms, 72 k-points, bands at 4 k-points): 17 s on 4 vCPUs (AMD EPYC).", "Our DFT code, r²SCAN DFPT Γ-point phonons, permittivity and Born charges with their ground state (20 atoms, 36 k-points, further k-points of its own for the field's response): 33 s on 16 vCPUs (AMD EPYC).", "pydefect, finite-size charge corrections, 14 runs: 2 to 4 s each on 4 vCPUs, summing to 35 s.", "Its runs, timed or not, include those on the perfect crystal, and any on an element, but not those behind its hull of competing phases."]}}